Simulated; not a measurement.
{"formula": "V2GeC", "space_group": "P6_3/mmc", "property": "the elastic constants, and the bulk, shear and Young's moduli", "method": {"name": "small strains, starting from the crystal as relaxed in r²SCAN", "program": "our DFT code", "run_in": "r²SCAN", "as_run": ["Our DFT code strained the relaxed crystal, in r²SCAN."], "in_general": "The cell is strained slightly along each independent direction, its atoms are relaxed, and the elastic constants are read from the stresses, in the ground state's own method and magnetic order. The moduli are Hill's means for a dense polycrystal at 0 K. They say how a perfect crystal gives at first, and nothing of when it yields or breaks. Our DFT code, VASP or ABINIT gives the forces and stresses, and our own scripts fit the constants to them. Outside our DFT code they also relax the atoms, and they correct VASP's stress for its cutoff."}, "notes": ["Our DFT code strained the relaxed crystal, in r²SCAN."], "structure": {"cell": {"a": 3.001, "c": 12.031}, "sites": [["V", "4f", "1/3", "2/3", 0.5888], ["Ge", "2c", "1/3", "2/3", 0.25], ["C", "2a", 0, 0, 0]], "relaxed_in": "r²SCAN", "starting_structure": "a calculated one from the Materials Project"}, "values": {"bulk_modulus_in_GPa": 196, "shear_modulus_in_GPa": 108, "Young's_modulus_in_GPa": 273}, "notes_on_the_results": {"notes": ["Elastic constants in GPa (atoms relaxed under strains of about 2%, x along a and y in the plane of a and b): C₁₁ = 301, C₁₂ = 132, C₁₃ = 148, C₃₃ = 303, C₄₄ = 163.", "A polycrystal, by Hill's mean: bulk modulus 196 GPa, shear modulus 108 GPa, Young's modulus 273 GPa, Poisson's ratio 0.27."]}, "run_times": {"this_calculation": ["Our DFT code, r²SCAN relaxation in a fixed cell for the elastic constants, 2 runs (8 atoms, 2,904 k-points, 4 steps): 46 to 58 s each on 4 vCPUs (AMD EPYC 9R45).", "Our DFT code, r²SCAN relaxation in a fixed cell for the elastic constants (8 atoms, 2,904 k-points, 5 steps): 33 s on one H100 GPU.", "Our DFT code, r²SCAN relaxation in a fixed cell for the elastic constants (8 atoms, 2,904 k-points, 5 steps): 82 s on 16 vCPUs (AMD EPYC).", "Together these used 29 vCPU-minutes and 33 s of an H100."]}}